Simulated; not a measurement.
{"formula": "ZrMnNiSi2", "space_group": "I-4m2", "property": "magnetic moments under pressure", "method": {"name": "r²SCAN, from cells of slightly less and more volume with the shape and atoms relaxed, at 0 K", "program": "dft", "known_error": "In our tests of r²SCAN on three strongly magnetic metals, the net moment's fall with pressure was within 12% of the measured one in two of them, but three times too small in YFe₂, and in 29 crystals whose d ln m/d ln V was 1 or more, another meta-GGA found no magnetic order in half, and typically differed by a factor of two in the rest."}, "notes": ["The remaining notes are on the crystal's structure and ground state.", "r²SCAN can give a metal moments that are too large, or that the real one lacks, and can choose the wrong order."], "caution": "The crystal's structure or ground state is in some doubt; see the notes after the results.", "structure": {"cell": {"a": 3.743, "c": 10.174}, "sites": [["Zr", "2a", 0, 0, 0], ["Mn", "2c", 0, 0.5, 0.25], ["Ni", "2d", 0, 0.5, 0.75], ["Si", "4e", 0, 0, 0.3865]], "relaxed_in": "r²SCAN", "starting_structure": "a calculated one from the Open Quantum Materials Database"}, "values": {"log_moment_slope_with_log_volume": 1.83, "hydrostatic_bulk_modulus_GPa": 144}, "ground_state": {"method": "r²SCAN", "program": "dft", "energy_above_hull_meV_per_atom": 74, "magnetic_order": "antiferromagnetic"}, "notes_on_the_results": {"notes": ["With 2% less and more volume (steps of 0.02 in ln V), and the shape and atoms relaxed, in the same magnetic order, the pressure changes by +3.02 and −2.75 GPa, which is a bulk modulus of 144 GPa. Each 1% of volume changes a by 0.33% and c by 0.34%.", "The integral of the spin density's size, which is 0.70 μB per atom, changes by −3.73% when squeezed and by +3.58% when stretched, so d ln m/d ln V is 1.83.", "The remaining notes are on the crystal's structure and ground state.", "In its magnetic order, a distortion strains the crystal by up to 0.8% and shifts atoms by up to 0.03 Å, which is averaged out in the structure that is given."]}, "run_times": {"this_property": ["r²SCAN relaxation in a fixed cell, 9 runs (10 atoms, 768 k-points, spin-polarised): from 51 s (3 steps) to 2.3 min (4 steps) on 16 vCPUs (Intel Xeon), summing to 12 min."]}}